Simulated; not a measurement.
{"formula": "MoN2", "space_group": "P6_3/mmc", "property": "point defect", "of": {"defect": "C on N's site"}, "method": {"name": "r²SCAN supercell at one k-point, searched from several starting structures in PBEsol, corrected for its size, and set against HSE06's band edges", "program": "VASP 6.6.1, with our DFT code for the band edges and the permittivity, and pydefect 0.10.1 for the correction", "known_error": "Twenty-four acceptors' levels were 0.26 eV from measured ones on average, and mostly too deep; formation energies were 0.5 eV off for Schottky and Frenkel pairs, nearly all in halides, and a like calculation of neutral oxygen vacancies was 0.8 eV off."}, "notes": ["Charges from +3 to −3 were calculated, in a supercell of 72 atoms whose images lie 9.7 Å apart. There, at one mean-value k-point, away from Γ, VASP relaxed 20 defect structures with PBEsol, and then, with r²SCAN, the best at each charge that the defect held. A relaxation stops, often at its first step in the second functional, once it is predicted to gain under 4 meV more in the first or 8 meV in the second, and that gain is counted. One that runs out of steps may have up to 50 meV left. The size correction (after Kumagai and Oba) uses a static permittivity of 13.0 to 17.4 by axis.", "Only the nearest neighbours are listed, so longer bonds may be left out.", "The remaining notes are on the crystal's structure and ground state.", "The gap in r²SCAN is typically 20 to 30% too narrow, by our tests."], "caution": "Some of these results are doubtful; see the notes after them.", "values": {"host_band_gap_eV": 1.58, "stable_charges": [0, -1], "transition_levels": [{"charges": "0/-1", "above_valence_band_eV": 0.03, "below_conduction_band_eV": 1.55, "kind": "shallow acceptor"}], "formation_energy_with_fermi_level_at_valence_band_top_eV": {"0": 1.48, "-1": 1.51}, "formation_energy_with_fermi_level_in_mid_gap_eV": 0.72, "growth_for_these_energies": {"chemical_potentials_from_elements_at_0_K_eV": {"C": 0.0, "N": 0.0}, "in_equilibrium_with": ["the phases into which the crystal would decompose, in its place", "elemental C"]}}, "structure": {"cell": {"a": 2.912, "c": 7.715}, "sites": [["Mo", "2c", "1/3", "2/3", 0.25], ["N", "4e", 0, 0, 0.0893]], "relaxed_in": "r²SCAN", "starting_structure": "a calculated one from the Open Quantum Materials Database"}, "ground_state": {"method": "r²SCAN", "program": "our DFT code", "energy_above_hull_meV_per_atom": 32, "magnetic_order": "none"}, "notes_on_the_results": {"notes": ["Aligned by the mean electrostatic potential, HSE06's valence-band top lies 0.30 eV below r²SCAN's, and its conduction-band bottom 0.06 eV above r²SCAN's, whose gap is 1.23 eV with the supercell's settings. Unless it is said below, a deep level stays put while those edges move, so its depth changes by that edge's shift.", "The level (0/−1) is shallow: no deeper state of its hole was found by a search that began in PBEsol, and a hydrogen-like model with a calculated band mass of 0.52 free-electron masses binds it by roughly 0.028 eV.", "At a charge of −1, it has 1 N at 1.38 Å, where N had 1 N at 1.38 Å.", "By these energies the crystal can't form from N₂ at 1000 K and 1 bar (−1.03 eV for N), so, of the growths that its competing phases allow, the one that needs the least of that gas is taken, whether or not it is the best. These energies put the crystal 27 meV per atom above its competing phases of other formulas, which is within the functional's error, so it is taken as level with them, which narrows the chemical potentials' range or fixes them.", "With the Fermi level at the valence-band top, the formation energy is 3.65 eV at a charge of +3, 2.81 eV at +2 and 2.14 eV at +1. By these runs those charges are never stable, and in a larger cell the defect may not keep them.", "With the Fermi level less than 0.07 eV below the conduction-band bottom its energy is below zero, so it would form until it had pushed the Fermi level back."]}, "run_times": {"this_property": ["Our DFT code, r²SCAN single point (6 atoms, 192 k-points): 5 s on 4 vCPUs (AMD EPYC).", "Our DFT code, HSE06 single point (6 atoms, 324 k-points): 10 s on 16 vCPUs (AMD EPYC).", "Our DFT code, r²SCAN single point with band energies (6 atoms, 400 k-points, bands at 4 k-points): 5 s on 4 vCPUs (AMD EPYC).", "Our DFT code, r²SCAN DFPT Γ-point phonons, permittivity and Born charges with their ground state (6 atoms, 484 k-points, further k-points of its own for the field's response): 13 s on 16 vCPUs (AMD EPYC).", "pydefect, finite-size charge corrections, 23 runs: 2 s each on 4 vCPUs (Intel Xeon), summing to 46 s.", "Its runs, timed or not, include those on the perfect crystal, and any on an element, but not those behind its hull of competing phases."]}}